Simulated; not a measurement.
{"formula": "SrCuO2", "space_group": "P4/mmm", "property": "dielectric response", "method": {"name": "PBEsol+U (U = 7 eV on Cu) perturbation theory, at 0 K", "program": "dft", "known_error": "In our tests of PBEsol on magnetic insulators, nearly all with a U, the electronic permittivity was typically 17% above the measured one (17 crystals, whose mean errors ran from 5 to 40%), and the static one typically 15% off, mostly too high, and at worst by about 43% (19, many measured at room temperature)."}, "notes": ["HSE06, or a U, can also open a gap in a crystal that is really a metal, and an insulator's response then doesn't apply to it.", "The remaining notes are on the crystal's structure and ground state.", "Without a U, r²SCAN can turn an insulating oxide or halide with moments into a metal.", "r²SCAN can give a metal moments that are too large, or that the real one lacks, and can choose the wrong order."], "caution": "Some of these results are doubtful; see the notes after them.", "structure": {"cell": {"a": 3.907, "c": 3.448}, "sites": [["Sr", "1a", 0, 0, 0], ["Cu", "1d", 0.5, 0.5, 0.5], ["O", "2e", 0, 0.5, 0.5]], "relaxed_in": "r²SCAN", "starting_structure": "a calculated one from the Open Quantum Materials Database"}, "values": {"static_permittivity": null, "electronic_permittivity": null, "ionic_permittivity": null, "refractive_index": null, "principal_refractive_indices": null, "birefringence": null, "reflectance_below_the_gap": null, "electronic_polarisability_Å3_per_formula_unit": null, "static_permittivity_tensor": null, "electronic_permittivity_tensor": null, "born_charges_e": null, "infrared_active_frequencies_cm-1": null, "permittivity_that_each_adds": null, "other_optical_frequencies_cm-1": null, "highest_polar_longitudinal_frequency_cm-1": null}, "ground_state": {"method": "r²SCAN", "program": "dft", "energy_above_hull_meV_per_atom": 9, "magnetic_order": "antiferromagnetic"}, "notes_on_the_results": {"notes": ["No permittivity is given. Perturbation theory here doesn't take r²SCAN with spin, so the crystal was relaxed again in PBEsol+U, with a U of 7 eV on Cu. These results are for that crystal, and the structure that is given is the one from which it began. The new cell is 0.9% smaller, and its gap on the k-mesh is 0.03 eV. In PBEsol+U the crystal has no gap, so it screens a steady field completely.", "The crystal has no gap in r²SCAN, and a separate run found one of 2.06 eV in HSE06.", "The remaining notes are on the crystal's structure and ground state.", "The crystal lies 9 meV per atom above another structure of this formula, one from the Materials Project in space group Cmcm."]}, "run_times": {"this_property": ["PBEsol+U single point, 5 runs (16 atoms, spin-polarised): from 6 s (32 k-points, light settings) to 36 s (256 k-points) on 4 vCPUs (AMD EPYC), summing to 96 s.", "PBEsol+U single point, 2 runs (16 atoms, spin-polarised): 14 s (512 k-points) and 32 s (75 k-points) on 16 vCPUs (AMD EPYC).", "PBEsol+U search for the lowest filling of the orbitals, 2 runs (16 atoms, 16 k-points, spin-polarised, light settings): 18 to 39 s each on 4 vCPUs (AMD EPYC).", "PBEsol+U relaxation (16 atoms, 147 k-points, spin-polarised, 6 steps): 30 s on 16 vCPUs (AMD EPYC).", "PBEsol+U single point with band energies, 3 runs (16 atoms, 512 k-points, spin-polarised): from 13 s (bands at 11 k-points) to 38 s (bands at 112 k-points) on 16 vCPUs, summing to 82 s.", "Together these used 52 vCPU-minutes."]}}